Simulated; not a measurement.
{"material": "ScNi₂Ga on CdZnTe₂(001)", "family": "metallic compounds on III–V and II–VI semiconductors", "design": {"semiconductor": "CdZnTe2", "face": "(001)", "contact": "ScNi2Ga"}, "name": "ScNi₂Ga on CdZnTe₂(001)", "semiconductor": "CdZnTe2", "semiconductor_face": "(001)", "contact": "ScNi2Ga", "contact_structure": "relaxed from COD 1523490", "contact_space_group": "Fm-3m", "spin": "none, so any magnetic order is left out", "terminating_element": null, "segregated_element": null, "method": "Periodic cells of alternating semiconductor and contact, each with two interfaces and its own orientation of the contact, which takes the strain. The learned potential PET-MAD chose each cell's endings and arrangement. Our DFT code then relaxed all but the semiconductor's middle in r²SCAN (PAW, 480 eV). A barrier joins r²SCAN's Fermi level to the bulk's HSE06 band edges through the electrostatic potential in that middle, with spin–orbit coupling in the valence edge. It and the interface energy are means of the cell's two interfaces. The interface energy is against the bulk semiconductor and the strained contact, whose strain energy is the learned potential's, at the chemical potentials given, which are in the middle of any range that is left free, and against the pure element for any added atoms. That with no reservoir has each cell at the potentials that favour it least, of those that the two crystals allow with the difference between the two mixed elements held as given. A relaxation has settled once its forces are under 0.12 eV/Å and the next step promises under 0.03 eV, or once they are under 0.35 eV/Å and two steps have gained under 0.03 eV.", "check_against_measurements": {"summary": "This method failed its comparison with measurements on such contacts. Against 47 published barriers of cleanly laid contacts on III–V crystals, nearly all pure metals and two on an antimony-covered face, it was 0.30 eV off (root mean square), and 0.19 eV too low on average. The difference between two contacts on one crystal was 0.22 eV off, which is worse than the 0.17 eV of predicting none, though the difference between two semiconductors under one metal did beat that. These compounds, the ordered alloys and interface energies are unchecked. So these values are this method's, and aren't known to be a real contact's.", "properties": {}}, "notes": ["every interface is clean and at 0 K; the search lets the outer 3 to 4 Å of each crystal mix, which for a reactive metal can take up most or all of the contact, as that may be only 11 Å thick", "the search is short and can miss the lowest arrangement, and the barriers have no image lowering or band bending", "the k-mesh is shifted to leave out the zone's centre, so states at a band's very edge aren't sampled; a negative barrier means that the Fermi level lies in the band, and its size is rough", "VASP supplied the band edges' small steps from the k-mesh to the true extrema, and the spin–orbit shift", "the two mixed elements' chemical potentials differ as the energies of formation of CdTe and ZnTe do, or as nearly as the contact allows", "CdZnTe₂ is an ordered crystal, which stands for the alloy with equal parts", "a parent compound's calculated gap is 0.2 to 0.4 eV too narrow, so this crystal's is probably narrower than the real alloy's", "the comparison with measurements above has no II–VI crystal; in a separate one, electron barriers on ZnS, ZnTe and CdTe were nearly 0.4 eV too low"], "caution": "Some of these results are doubtful; see the notes after them.", "electron_barrier_eV": 0.25, "hole_barrier_eV": 1.23, "hse06_band_gap_eV": 1.48, "interface_energy_J_per_m2": 0.02, "interface_energy_with_no_reservoir_J_per_m2": 1.17, "values_are": "means over the cells", "cells_without_a_result": 0, "barrier_standard_error_eV": 0.25, "barrier_standard_error_is": "from these cells' scatter", "chemical_potentials_against_the_elements_eV": {"Cd": -0.56, "Zn": -0.56, "Te": -0.56, "Sc": -0.76, "Ni": -0.38, "Ga": -0.76}, "cells": [{"contact_face": "(100)", "contact_strains_percent": [5.5, 5.5], "area_angstrom2": 39.9, "formula": "Cd8Ga8Ni16Sc12Te20Zn8", "electron_barrier_eV": -0.25, "hole_barrier_eV": 1.73, "interface_energy_J_per_m2": -0.29, "rough_electron_barriers_at_the_semiconductors_upper_and_lower_faces_from_the_field_in_its_middle_eV": [-0.13, -0.37], "k_mesh": [4, 4, 1], "largest_force_eV_per_angstrom": 0.077, "relaxation_settled": true, "thickest_mixed_layer_angstrom": 4.3, "contact_atoms": 36, "contact_atoms_over_3.6_angstrom_from_the_semiconductors": 19, "structure_from_the_learned_potential": {"lattice_angstrom": [[4.468, 4.468, 0.0], [-4.468, 4.468, 0.0], [0.01, -0.057, 43.225]], "species": ["Sc", "Sc", "Ga", "Ga", "Ni", "Ni", "Ni", "Ni", "Ga", "Te", "Sc", "Sc", "Sc", "Te", "Te", "Cd", "Cd", "Te", "Te", "Zn", "Zn", "Te", "Te", "Cd", "Cd", "Te", "Te", "Zn", "Zn", "Te", "Te", "Cd", "Cd", "Te", "Te", "Zn", "Zn", "Te", "Te", "Cd", "Cd", "Te", "Te", "Zn", "Sc", "Te", "Te", "Zn", "Sc", "Sc", "Te", "Ga", "Ni", "Ni", "Ni", "Ni", "Ga", "Ga", "Sc", "Sc", "Ni", "Ni", "Ni", "Ni", "Sc", "Ga", "Sc", "Ga", "Ni", "Ni", "Ni", "Ni"], "cartesian_positions_angstrom": [[-0.003, 6.698, -18.682], [-0.004, 2.229, -18.723], [-2.258, 4.458, -18.647], [2.209, 4.463, -18.646], [-0.038, 4.349, -17.305], [2.352, 6.693, -17.304], [-2.346, 6.691, -17.311], [-0.036, 0.114, -17.302], [-0.005, 2.232, -15.873], [-0.014, 6.696, -15.778], [-2.26, 4.464, -15.714], [2.203, 4.455, -15.714], [0.006, 2.261, -13.172], [-2.226, 4.476, -12.761], [2.248, 4.487, -12.76], [-2.015, 6.718, -10.994], [2.025, 6.718, -10.981], [0.004, 2.236, -9.453], [-0.0, 6.703, -9.151], [0.002, 0.09, -7.808], [0.002, 4.378, -7.808], [2.234, 4.468, -6.376], [-2.234, 4.468, -6.376], [2.234, 2.234, -4.653], [2.234, 6.702, -4.653], [0.0, 6.702, -2.929], [0.0, 2.234, -2.929], [0.0, 0.0, -1.464], [0.0, 4.468, -1.464], [2.234, 4.468, 0.0], [-2.234, 4.468, 0.0], [2.234, 2.234, 1.724], [2.234, 6.702, 1.724], [0.0, 6.702, 3.447], [0.0, 2.234, 3.447], [0.0, 0.0, 4.912], [0.0, 4.468, 4.912], [2.234, 4.468, 6.376], [-2.234, 4.468, 6.376], [2.21, 2.234, 8.061], [2.266, 6.701, 8.065], [-0.0, 6.656, 9.812], [0.005, 2.264, 9.882], [0.009, 4.509, 11.357], [0.021, -0.042, 11.536], [2.119, 4.466, 12.962], [-2.083, 4.344, 12.976], [1.093, 2.119, 13.947], [2.12, 4.406, 15.939], [-2.326, 4.434, 15.949], [-0.029, 6.668, 15.949], [0.048, 2.156, 16.149], [-2.039, 2.178, 17.449], [2.238, 2.194, 17.534], [-0.124, 4.276, 17.472], [-0.149, 0.026, 17.466], [2.184, 4.418, 18.852], [-2.279, 4.402, 18.85], [0.056, 6.627, 18.868], [0.041, 2.16, 18.908], [-2.228, 2.178, 20.298], [-0.037, -0.11, 20.293], [2.316, 2.178, 20.294], [-0.037, 4.432, 20.297], [-2.262, 4.413, 21.71], [0.002, 2.171, 21.706], [2.208, 4.406, 21.71], [0.006, 6.637, 21.707], [-0.027, 4.441, 23.115], [2.279, 2.176, 23.117], [-0.026, -0.101, 23.116], [-2.263, 2.176, 23.114]]}, "structure_relaxed_in_r2scan": {"lattice_angstrom": [[4.468, 4.468, 0.0], [-4.468, 4.468, 0.0], [0.014, -0.062, 43.16]], "species": ["Sc", "Sc", "Ga", "Ga", "Ni", "Ni", "Ni", "Ni", "Ga", "Te", "Sc", "Sc", "Sc", "Te", "Te", "Cd", "Cd", "Te", "Te", "Zn", "Zn", "Te", "Te", "Cd", "Cd", "Te", "Te", "Zn", "Zn", "Te", "Te", "Cd", "Cd", "Te", "Te", "Zn", "Zn", "Te", "Te", "Cd", "Cd", "Te", "Te", "Zn", "Sc", "Te", "Te", "Zn", "Sc", "Sc", "Te", "Ga", "Ni", "Ni", "Ni", "Ni", "Ga", "Ga", "Sc", "Sc", "Ni", "Ni", "Ni", "Ni", "Sc", "Ga", "Sc", "Ga", "Ni", "Ni", "Ni", "Ni"], "cartesian_positions_angstrom": [[0.035, 6.696, -18.701], [0.034, 2.228, -18.727], [-2.277, 4.464, -18.637], [2.193, 4.47, -18.636], [-0.054, 4.318, -17.297], [2.406, 6.7, -17.332], [-2.326, 6.696, -17.314], [-0.054, 0.142, -17.292], [0.007, 2.233, -15.874], [-0.024, 6.703, -15.79], [-2.275, 4.462, -15.761], [2.189, 4.472, -15.761], [0.032, 2.234, -13.197], [-2.197, 4.461, -12.784], [2.27, 4.479, -12.785], [-2.042, 6.705, -11.021], [2.028, 6.704, -11.021], [-0.004, 2.232, -9.417], [-0.005, 6.701, -9.16], [0.0, 0.086, -7.834], [0.0, 4.379, -7.834], [2.234, 4.468, -6.376], [-2.234, 4.468, -6.376], [2.234, 2.234, -4.653], [2.234, 6.702, -4.653], [0.0, 6.702, -2.929], [0.0, 2.234, -2.929], [0.0, 0.0, -1.464], [0.0, 4.468, -1.464], [2.234, 4.468, 0.0], [-2.234, 4.468, 0.0], [2.234, 2.234, 1.724], [2.234, 6.702, 1.724], [0.0, 6.702, 3.447], [0.0, 2.234, 3.447], [0.0, 0.0, 4.912], [0.0, 4.468, 4.912], [2.234, 4.468, 6.376], [-2.234, 4.468, 6.376], [2.248, 2.232, 8.116], [2.23, 6.698, 8.119], [0.005, 6.74, 9.874], [0.008, 2.344, 9.834], [0.021, 4.545, 11.397], [0.04, 0.124, 11.646], [2.098, 4.387, 12.997], [-2.039, 4.255, 13.001], [0.883, 2.041, 13.799], [2.113, 4.395, 15.951], [-2.308, 4.427, 15.944], [0.031, 6.654, 15.957], [0.079, 2.137, 16.131], [-1.979, 2.173, 17.456], [2.322, 2.176, 17.501], [-0.154, 4.258, 17.459], [-0.172, 0.016, 17.457], [2.166, 4.417, 18.808], [-2.3, 4.393, 18.804], [0.127, 6.613, 18.878], [0.109, 2.143, 18.885], [-2.119, 2.192, 20.266], [-0.136, -0.115, 20.27], [2.382, 2.189, 20.257], [-0.138, 4.394, 20.268], [-2.34, 4.423, 21.658], [0.021, 2.163, 21.66], [2.129, 4.413, 21.658], [0.034, 6.631, 21.667], [-0.117, 4.423, 23.05], [2.315, 2.182, 23.051], [-0.116, -0.096, 23.052], [-2.189, 2.187, 23.039]]}}, {"contact_face": "(100)", "contact_strains_percent": [-5.6, -5.6], "area_angstrom2": 79.8, "formula": "Cd16Ga22Ni40Sc26Te37Zn16", "electron_barrier_eV": 0.46, "hole_barrier_eV": 1.02, "interface_energy_J_per_m2": -0.02, "rough_electron_barriers_at_the_semiconductors_upper_and_lower_faces_from_the_field_in_its_middle_eV": [0.65, 0.27], "k_mesh": [4, 4, 1], "largest_force_eV_per_angstrom": 0.109, "relaxation_settled": true, "thickest_mixed_layer_angstrom": 2.9, "contact_atoms": 88, "contact_atoms_over_3.6_angstrom_from_the_semiconductors": 62, "structure_from_the_learned_potential": {"lattice_angstrom": [[8.936, 0.0, 0.0], [0.0, 8.936, 0.0], [1.333, 2.906, 43.713]], "species": ["Ga", "Ga", "Ga", "Ga", "Ga", "Sc", "Sc", "Sc", "Sc", "Sc", "Ni", "Ni", "Ni", "Ni", "Ni", "Ni", "Ni", "Ni", "Ni", "Ga", "Ga", "Ga", "Ni", "Te", "Sc", "Sc", "Sc", "Sc", "Sc", "Te", "Te", "Te", "Te", "Cd", "Cd", "Cd", "Cd", "Te", "Te", "Te", "Te", "Zn", "Zn", "Zn", "Zn", "Te", "Te", "Te", "Te", "Cd", "Cd", "Cd", "Cd", "Te", "Te", "Te", "Te", "Zn", "Zn", "Zn", "Zn", "Te", "Te", "Te", "Te", "Cd", "Cd", "Cd", "Cd", "Te", "Te", "Te", "Te", "Zn", "Zn", "Zn", "Zn", "Te", "Te", "Te", "Te", "Cd", "Cd", "Cd", "Cd", "Te", "Te", "Te", "Te", "Zn", "Zn", "Zn", "Te", "Te", "Sc", "Te", "Te", "Sc", "Sc", "Sc", "Sc", "Sc", "Zn", "Ga", "Ga", "Ga", "Ga", "Ni", "Ni", "Ni", "Ni", "Ni", "Ni", "Ni", "Ni", "Ni", "Ni", "Ga", "Sc", "Ga", "Ga", "Sc", "Sc", "Sc", "Ga", "Ga", "Sc", "Ni", "Ni", "Ni", "Ni", "Ni", "Ni", "Ni", "Ni", "Ni", "Ni", "Ga", "Ga", "Ga", "Ga", "Ga", "Sc", "Sc", "Sc", "Sc", "Sc", "Ni", "Ni", "Ni", "Ni", "Ni", "Ni", "Ni", "Ni", "Ni", "Ni"], "cartesian_positions_angstrom": [[2.93, 4.98, -18.907], [8.184, 3.282, -18.865], [0.992, 8.636, -18.564], [4.516, 1.371, -18.627], [6.413, 6.784, -18.585], [5.534, 4.027, -18.716], [3.645, 7.593, -18.608], [1.896, 2.449, -18.472], [0.28, 5.858, -18.434], [7.241, 0.677, -18.36], [7.131, 5.105, -16.969], [8.06, 7.741, -16.904], [5.414, 8.387, -16.904], [4.668, 5.574, -16.896], [2.9, 0.468, -16.874], [0.291, 1.177, -16.739], [4.068, 3.024, -16.725], [2.266, 4.786, -16.628], [8.979, 3.568, -16.57], [6.442, 2.912, -16.192], [3.503, 7.278, -15.776], [2.042, 2.44, -15.623], [7.18, 0.71, -15.531], [0.28, 5.876, -15.448], [6.405, 6.856, -15.11], [0.939, 8.667, -14.937], [4.586, 0.968, -14.952], [3.866, 4.562, -14.619], [8.494, 2.947, -14.201], [7.179, 0.188, -13.029], [6.293, 4.522, -12.859], [2.736, 8.922, -12.679], [1.816, 4.275, -12.574], [2.243, 6.642, -11.077], [6.728, 6.781, -11.1], [6.64, 2.232, -10.993], [2.251, 2.089, -10.895], [-0.002, 6.736, -9.347], [4.495, 6.701, -9.344], [8.883, 2.231, -9.282], [4.49, 2.229, -9.235], [-0.013, 0.0, -7.816], [-0.007, 4.498, -7.837], [4.478, -0.037, -7.812], [4.483, 4.504, -7.815], [6.702, 8.936, -6.376], [6.702, 4.468, -6.376], [2.234, 0.0, -6.376], [2.234, 4.468, -6.376], [6.702, 6.702, -4.653], [6.702, 2.234, -4.653], [2.234, 6.702, -4.653], [2.234, 2.234, -4.653], [8.936, 6.702, -2.929], [0.0, 2.234, -2.929], [4.468, 6.702, -2.929], [4.468, 2.234, -2.929], [0.0, 0.0, -1.464], [0.0, 4.468, -1.464], [4.468, 0.0, -1.464], [4.468, 4.468, -1.464], [6.702, 8.936, 0.0], [6.702, 4.468, 0.0], [2.234, 0.0, 0.0], [2.234, 4.468, 0.0], [6.702, 6.702, 1.724], [6.702, 2.234, 1.724], [2.234, 6.702, 1.724], [2.234, 2.234, 1.724], [8.936, 6.702, 3.447], [0.0, 2.234, 3.447], [4.468, 6.702, 3.447], [4.468, 2.234, 3.447], [0.0, 0.0, 4.912], [0.0, 4.468, 4.912], [4.468, 0.0, 4.912], [4.468, 4.468, 4.912], [6.702, 8.936, 6.376], [6.702, 4.468, 6.376], [2.234, 0.0, 6.376], [2.234, 4.468, 6.376], [6.623, 6.69, 8.136], [6.716, 2.234, 8.091], [2.353, 6.689, 8.091], [2.197, 2.225, 8.049], [4.45, 7.046, 9.856], [4.422, 2.298, 9.788], [0.028, 2.152, 9.851], [0.056, 6.646, 9.823], [4.518, 4.723, 10.858], [0.101, 4.405, 11.238], [8.88, 8.836, 11.291], [6.649, 4.338, 12.505], [6.521, 8.809, 12.621], [4.719, 2.092, 12.622], [2.416, 4.501, 12.831], [2.172, 0.278, 12.939], [4.237, 8.05, 14.898], [0.619, 5.996, 15.039], [2.328, 2.526, 15.089], [7.648, 0.792, 15.12], [6.018, 4.339, 15.252], [3.31, 5.237, 15.452], [4.968, 1.766, 15.526], [1.469, 8.772, 15.565], [6.852, 7.01, 15.627], [8.657, 3.389, 15.687], [2.431, 7.012, 16.81], [8.659, 7.853, 16.86], [4.977, 6.256, 16.844], [5.866, 8.819, 16.867], [7.831, 5.261, 16.922], [1.51, 4.394, 16.929], [3.288, 0.689, 16.918], [0.602, 1.594, 16.958], [6.814, 2.531, 16.958], [4.104, 3.487, 16.972], [5.939, 4.364, 18.51], [3.271, 5.276, 18.589], [7.737, 0.745, 18.516], [0.584, 6.133, 18.595], [1.502, 8.759, 18.585], [6.825, 7.034, 18.605], [5.035, 1.655, 18.591], [2.362, 2.547, 18.538], [4.167, 7.919, 18.644], [8.627, 3.455, 18.626], [2.369, 7.009, 20.256], [7.687, 5.237, 20.218], [4.147, 3.448, 20.17], [0.596, 1.647, 20.138], [5.986, 8.839, 20.23], [6.817, 2.545, 20.155], [3.254, 0.791, 20.215], [8.614, 7.938, 20.213], [5.068, 6.094, 20.245], [1.496, 4.351, 20.194], [3.247, 5.222, 21.845], [8.629, 3.436, 21.8], [5.039, 1.668, 21.874], [1.476, 8.83, 21.804], [6.852, 7.017, 21.856], [7.762, 0.823, 21.839], [4.184, 7.932, 21.822], [0.562, 6.126, 21.84], [5.932, 4.275, 21.844], [2.343, 2.565, 21.839], [8.699, 8.032, 23.469], [5.026, 6.049, 23.407], [1.443, 4.327, 23.5], [6.875, 2.55, 23.603], [3.185, 0.796, 23.464], [4.07, 3.46, 23.544], [0.583, 1.709, 23.613], [6.038, 8.831, 23.435], [2.37, 7.065, 23.393], [7.729, 5.121, 23.441]]}, "structure_relaxed_in_r2scan": {"lattice_angstrom": [[8.936, 0.0, 0.0], [0.0, 8.936, 0.0], [1.348, 2.888, 43.748]], "species": ["Ga", "Ga", "Ga", "Ga", "Ga", "Sc", "Sc", "Sc", "Sc", "Sc", "Ni", "Ni", "Ni", "Ni", "Ni", "Ni", "Ni", "Ni", "Ni", "Ga", "Ga", "Ga", "Ni", "Te", "Sc", "Sc", "Sc", "Sc", "Sc", "Te", "Te", "Te", "Te", "Cd", "Cd", "Cd", "Cd", "Te", "Te", "Te", "Te", "Zn", "Zn", "Zn", "Zn", "Te", "Te", "Te", "Te", "Cd", "Cd", "Cd", "Cd", "Te", "Te", "Te", "Te", "Zn", "Zn", "Zn", "Zn", "Te", "Te", "Te", "Te", "Cd", "Cd", "Cd", "Cd", "Te", "Te", "Te", "Te", "Zn", "Zn", "Zn", "Zn", "Te", "Te", "Te", "Te", "Cd", "Cd", "Cd", "Cd", "Te", "Te", "Te", "Te", "Zn", "Zn", "Zn", "Te", "Te", "Sc", "Te", "Te", "Sc", "Sc", "Sc", "Sc", "Sc", "Zn", "Ga", "Ga", "Ga", "Ga", "Ni", "Ni", "Ni", "Ni", "Ni", "Ni", "Ni", "Ni", "Ni", "Ni", "Ga", "Sc", "Ga", "Ga", "Sc", "Sc", "Sc", "Ga", "Ga", "Sc", "Ni", "Ni", "Ni", "Ni", "Ni", "Ni", "Ni", "Ni", "Ni", "Ni", "Ga", "Ga", "Ga", "Ga", "Ga", "Sc", "Sc", "Sc", "Sc", "Sc", "Ni", "Ni", "Ni", "Ni", "Ni", "Ni", "Ni", "Ni", "Ni", "Ni"], "cartesian_positions_angstrom": [[2.926, 5.0, -18.901], [8.166, 3.298, -18.851], [0.976, 8.663, -18.546], [4.511, 1.387, -18.622], [6.4, 6.799, -18.593], [5.522, 4.039, -18.723], [3.637, 7.604, -18.611], [1.897, 2.453, -18.455], [0.267, 5.89, -18.413], [7.232, 0.695, -18.306], [7.126, 5.114, -16.976], [8.062, 7.743, -16.899], [5.415, 8.355, -16.91], [4.659, 5.604, -16.929], [2.892, 0.489, -16.918], [0.263, 1.211, -16.712], [4.063, 3.027, -16.737], [2.257, 4.83, -16.625], [9.008, 3.605, -16.572], [6.436, 2.908, -16.233], [3.484, 7.287, -15.768], [2.043, 2.446, -15.614], [7.145, 0.706, -15.508], [0.241, 5.855, -15.434], [6.381, 6.875, -15.104], [0.948, 8.66, -14.967], [4.566, 0.979, -14.994], [3.861, 4.585, -14.664], [8.467, 2.91, -14.246], [7.214, 0.162, -13.009], [6.269, 4.52, -12.874], [2.757, 8.88, -12.687], [1.817, 4.232, -12.583], [2.249, 6.602, -11.083], [6.739, 6.774, -11.122], [6.651, 2.24, -11.029], [2.25, 2.052, -10.909], [0.003, 6.727, -9.345], [4.502, 6.699, -9.346], [8.89, 2.225, -9.284], [4.494, 2.222, -9.245], [-0.016, -0.005, -7.832], [-0.006, 4.49, -7.854], [4.475, -0.04, -7.832], [4.484, 4.5, -7.836], [6.702, 8.936, -6.376], [6.702, 4.468, -6.376], [2.234, 0.0, -6.376], [2.234, 4.468, -6.376], [6.702, 6.702, -4.653], [6.702, 2.234, -4.653], [2.234, 6.702, -4.653], [2.234, 2.234, -4.653], [8.936, 6.702, -2.929], [0.0, 2.234, -2.929], [4.468, 6.702, -2.929], [4.468, 2.234, -2.929], [0.0, 0.0, -1.464], [0.0, 4.468, -1.464], [4.468, 0.0, -1.464], [4.468, 4.468, -1.464], [6.702, 8.936, 0.0], [6.702, 4.468, 0.0], [2.234, 0.0, 0.0], [2.234, 4.468, 0.0], [6.702, 6.702, 1.724], [6.702, 2.234, 1.724], [2.234, 6.702, 1.724], [2.234, 2.234, 1.724], [8.936, 6.702, 3.447], [0.0, 2.234, 3.447], [4.468, 6.702, 3.447], [4.468, 2.234, 3.447], [0.0, 0.0, 4.912], [0.0, 4.468, 4.912], [4.468, 0.0, 4.912], [4.468, 4.468, 4.912], [6.702, 8.936, 6.376], [6.702, 4.468, 6.376], [2.234, 0.0, 6.376], [2.234, 4.468, 6.376], [6.626, 6.691, 8.145], [6.688, 2.236, 8.109], [2.334, 6.685, 8.098], [2.188, 2.224, 8.059], [4.446, 7.039, 9.828], [4.404, 2.302, 9.789], [0.011, 2.159, 9.828], [0.046, 6.635, 9.8], [4.474, 4.729, 10.883], [0.088, 4.395, 11.253], [8.937, 8.849, 11.267], [6.611, 4.299, 12.493], [6.609, 8.705, 12.623], [4.828, 1.972, 12.647], [2.36, 4.564, 12.812], [2.196, 0.289, 12.924], [4.21, 8.05, 14.909], [0.642, 5.994, 15.035], [2.324, 2.539, 15.042], [7.64, 0.808, 15.128], [6.024, 4.339, 15.284], [3.301, 5.225, 15.538], [4.975, 1.747, 15.498], [1.461, 8.788, 15.598], [6.864, 7.029, 15.592], [8.662, 3.404, 15.626], [2.418, 7.027, 16.838], [8.657, 7.861, 16.874], [4.982, 6.282, 16.823], [5.848, 8.797, 16.881], [7.859, 5.286, 16.906], [1.513, 4.364, 16.956], [3.277, 0.705, 16.922], [0.597, 1.625, 16.971], [6.828, 2.512, 16.951], [4.091, 3.46, 16.963], [5.943, 4.366, 18.485], [3.294, 5.271, 18.577], [7.733, 0.747, 18.51], [0.595, 6.137, 18.567], [1.495, 8.774, 18.586], [6.824, 7.026, 18.591], [5.037, 1.658, 18.579], [2.364, 2.55, 18.543], [4.166, 7.923, 18.619], [8.615, 3.465, 18.614], [2.379, 7.009, 20.227], [7.687, 5.243, 20.245], [4.149, 3.452, 20.178], [0.595, 1.655, 20.14], [5.989, 8.838, 20.236], [6.81, 2.55, 20.172], [3.262, 0.796, 20.216], [8.615, 7.937, 20.218], [5.076, 6.094, 20.272], [1.498, 4.361, 20.195], [3.248, 5.224, 21.861], [8.632, 3.451, 21.815], [5.039, 1.658, 21.908], [1.485, 8.829, 21.816], [6.857, 7.013, 21.882], [7.774, 0.831, 21.849], [4.177, 7.929, 21.84], [0.576, 6.14, 21.854], [5.929, 4.267, 21.872], [2.343, 2.566, 21.849], [8.722, 8.05, 23.498], [5.011, 6.046, 23.417], [1.453, 4.327, 23.529], [6.9, 2.559, 23.635], [3.155, 0.799, 23.498], [4.056, 3.444, 23.584], [0.581, 1.733, 23.643], [6.052, 8.832, 23.442], [2.371, 7.072, 23.452], [7.752, 5.105, 23.47]]}}, {"contact_face": "(110)", "contact_strains_percent": [5.5, -0.5], "area_angstrom2": 79.8, "formula": "Cd16Ga19Ni36Sc22Te36Zn16", "electron_barrier_eV": 0.54, "hole_barrier_eV": 0.94, "interface_energy_J_per_m2": 0.36, "rough_electron_barriers_at_the_semiconductors_upper_and_lower_faces_from_the_field_in_its_middle_eV": [0.67, 0.41], "k_mesh": [4, 2, 1], "largest_force_eV_per_angstrom": 0.077, "relaxation_settled": true, "thickest_mixed_layer_angstrom": 2.0, "contact_atoms": 77, "contact_atoms_over_3.6_angstrom_from_the_semiconductors": 51, "structure_from_the_learned_potential": {"lattice_angstrom": [[4.468, 4.468, 0.0], [-8.936, 8.936, 0.0], [5.749, -2.569, 41.609]], "species": ["Ga", "Sc", "Ga", "Sc", "Ni", "Ni", "Ga", "Ni", "Ni", "Ni", "Sc", "Ni", "Ga", "Ni", "Ni", "Ga", "Sc", "Te", "Sc", "Sc", "Te", "Te", "Te", "Sc", "Cd", "Cd", "Cd", "Cd", "Te", "Te", "Te", "Te", "Zn", "Zn", "Zn", "Zn", "Te", "Te", "Te", "Te", "Cd", "Cd", "Cd", "Cd", "Te", "Te", "Te", "Te", "Zn", "Zn", "Zn", "Zn", "Te", "Te", "Te", "Te", "Cd", "Cd", "Cd", "Cd", "Te", "Te", "Te", "Te", "Zn", "Zn", "Zn", "Zn", "Te", "Te", "Te", "Te", "Cd", "Cd", "Cd", "Cd", "Te", "Te", "Te", "Te", "Zn", "Zn", "Zn", "Zn", "Te", "Te", "Te", "Ni", "Sc", "Sc", "Sc", "Ni", "Te", "Ga", "Ga", "Ni", "Ni", "Ni", "Ni", "Ni", "Sc", "Ni", "Ni", "Ga", "Sc", "Ni", "Ga", "Ga", "Sc", "Ni", "Ni", "Ni", "Ni", "Ni", "Ni", "Ga", "Ga", "Ga", "Sc", "Sc", "Sc", "Ni", "Ni", "Ni", "Ni", "Ni", "Ni", "Ga", "Ga", "Ga", "Sc", "Sc", "Sc", "Ni", "Ni", "Ni", "Ni", "Ni", "Ni", "Ga", "Ga", "Ga", "Sc", "Sc", "Sc"], "cartesian_positions_angstrom": [[-4.738, 11.068, -16.513], [-1.074, 2.881, -16.462], [1.257, 5.133, -16.489], [-4.033, 5.781, -16.404], [0.748, 7.626, -16.539], [1.569, 2.64, -16.496], [-1.773, 8.112, -16.413], [3.872, 4.742, -16.436], [-2.186, 10.702, -16.382], [-4.284, 8.409, -16.385], [-6.934, 8.858, -16.16], [-1.23, 5.662, -16.359], [0.341, 1.605, -14.528], [0.229, 4.03, -14.543], [-2.986, 7.043, -14.439], [-5.471, 7.033, -14.363], [2.846, 3.542, -14.4], [-2.386, 4.389, -14.318], [-3.403, 9.66, -14.272], [-0.115, 6.732, -14.256], [-6.175, 9.812, -13.07], [1.459, 5.016, -12.425], [-1.86, 8.053, -12.342], [-4.093, 5.664, -12.301], [-6.863, 6.936, -11.685], [-2.387, 3.082, -10.978], [2.156, 2.655, -10.807], [-1.902, 5.744, -10.423], [-4.618, 6.668, -9.485], [-4.34, 11.248, -9.477], [-0.117, 2.199, -9.323], [0.185, 6.684, -8.981], [-0.046, 9.025, -7.801], [-4.46, 8.961, -7.938], [0.01, -0.029, -7.838], [0.02, 4.336, -7.748], [-2.234, 8.936, -6.376], [-6.702, 8.936, -6.376], [2.234, 4.468, -6.376], [-2.234, 4.468, -6.376], [-2.234, 6.702, -4.653], [-6.702, 6.702, -4.653], [2.234, 2.234, -4.653], [2.234, 6.702, -4.653], [0.0, 6.702, -2.929], [-4.468, 6.702, -2.929], [-4.468, 11.169, -2.929], [0.0, 2.234, -2.929], [0.0, 8.936, -1.464], [-4.468, 8.936, -1.464], [0.0, 0.0, -1.464], [0.0, 4.468, -1.464], [-2.234, 8.936, 0.0], [-6.702, 8.936, 0.0], [2.234, 4.468, 0.0], [-2.234, 4.468, 0.0], [-2.234, 6.702, 1.724], [-6.702, 6.702, 1.724], [2.234, 2.234, 1.724], [2.234, 6.702, 1.724], [0.0, 6.702, 3.447], [-4.468, 6.702, 3.447], [-4.468, 11.169, 3.447], [0.0, 2.234, 3.447], [0.0, 8.936, 4.912], [-4.468, 8.936, 4.912], [0.0, 0.0, 4.912], [0.0, 4.468, 4.912], [-2.234, 8.936, 6.376], [-6.702, 8.936, 6.376], [2.234, 4.468, 6.376], [-2.234, 4.468, 6.376], [-2.179, 6.688, 8.101], [-6.646, 6.677, 8.113], [2.194, 2.219, 8.069], [2.204, 6.686, 8.127], [0.01, 2.637, 9.725], [-4.42, 6.956, 9.74], [-0.039, 6.58, 10.034], [-4.511, 11.172, 9.965], [-4.147, 4.582, 10.553], [-0.107, 0.254, 10.502], [-4.443, 10.476, 12.617], [-0.309, 5.772, 12.839], [-2.836, 4.6, 12.826], [-6.242, 7.117, 12.864], [-0.622, 0.986, 13.042], [-4.968, 8.799, 14.223], [-4.743, 5.666, 14.738], [-7.741, 8.603, 14.769], [-2.204, 2.585, 14.726], [-3.208, 10.505, 14.808], [-2.612, 7.945, 14.78], [0.517, 4.644, 14.95], [-5.808, 10.898, 14.982], [0.562, 2.233, 15.081], [2.935, 4.394, 15.158], [-0.91, 3.637, 16.833], [-4.475, 11.899, 16.865], [-1.483, 9.044, 16.909], [-1.179, 6.268, 16.702], [-6.876, 9.592, 17.005], [1.447, 5.923, 16.961], [-6.452, 7.008, 16.912], [-4.262, 9.248, 16.865], [-3.915, 6.557, 17.03], [-0.476, 1.077, 17.01], [-3.452, 4.046, 16.983], [1.747, 3.282, 17.065], [-3.09, 10.33, 18.945], [2.879, 4.48, 19.076], [-0.17, 7.302, 18.888], [-2.24, 5.268, 18.856], [-5.311, 8.128, 18.948], [0.606, 2.131, 19.081], [-2.678, 7.78, 18.917], [-5.666, 10.738, 18.992], [0.247, 4.794, 18.986], [-7.932, 8.477, 19.034], [-1.974, 2.611, 19.027], [-4.919, 5.507, 19.036], [-6.784, 9.643, 21.047], [-0.838, 3.681, 21.099], [-3.79, 6.669, 21.058], [-1.612, 8.84, 21.052], [-4.616, 11.809, 21.057], [1.364, 5.906, 21.073], [-6.429, 7.006, 21.037], [-0.497, 1.063, 21.096], [-3.445, 4.037, 21.077], [1.744, 3.303, 21.073], [-1.221, 6.268, 21.058], [-4.194, 9.232, 21.033], [2.838, 4.391, 23.162], [-0.183, 7.31, 23.227], [-3.076, 10.347, 23.086], [-5.324, 8.14, 23.09], [0.62, 2.173, 23.133], [-2.233, 5.24, 23.25], [-5.68, 10.757, 23.128], [0.264, 4.789, 23.179], [-2.69, 7.763, 23.14], [-1.99, 2.554, 23.135], [-4.9, 5.532, 23.076], [-7.941, 8.493, 23.073]]}, "structure_relaxed_in_r2scan": {"lattice_angstrom": [[4.468, 4.468, 0.0], [-8.936, 8.936, 0.0], [5.743, -2.548, 41.605]], "species": ["Ga", "Sc", "Ga", "Sc", "Ni", "Ni", "Ga", "Ni", "Ni", "Ni", "Sc", "Ni", "Ga", "Ni", "Ni", "Ga", "Sc", "Te", "Sc", "Sc", "Te", "Te", "Te", "Sc", "Cd", "Cd", "Cd", "Cd", "Te", "Te", "Te", "Te", "Zn", "Zn", "Zn", "Zn", "Te", "Te", "Te", "Te", "Cd", "Cd", "Cd", "Cd", "Te", "Te", "Te", "Te", "Zn", "Zn", "Zn", "Zn", "Te", "Te", "Te", "Te", "Cd", "Cd", "Cd", "Cd", "Te", "Te", "Te", "Te", "Zn", "Zn", "Zn", "Zn", "Te", "Te", "Te", "Te", "Cd", "Cd", "Cd", "Cd", "Te", "Te", "Te", "Te", "Zn", "Zn", "Zn", "Zn", "Te", "Te", "Te", "Ni", "Sc", "Sc", "Sc", "Ni", "Te", "Ga", "Ga", "Ni", "Ni", "Ni", "Ni", "Ni", "Sc", "Ni", "Ni", "Ga", "Sc", "Ni", "Ga", "Ga", "Sc", "Ni", "Ni", "Ni", "Ni", "Ni", "Ni", "Ga", "Ga", "Ga", "Sc", "Sc", "Sc", "Ni", "Ni", "Ni", "Ni", "Ni", "Ni", "Ga", "Ga", "Ga", "Sc", "Sc", "Sc", "Ni", "Ni", "Ni", "Ni", "Ni", "Ni", "Ga", "Ga", "Ga", "Sc", "Sc", "Sc"], "cartesian_positions_angstrom": [[-4.717, 11.065, -16.511], [-1.084, 2.863, -16.502], [1.248, 5.12, -16.522], [-4.035, 5.763, -16.416], [0.734, 7.604, -16.605], [1.536, 2.644, -16.506], [-1.771, 8.097, -16.429], [3.91, 4.745, -16.434], [-2.18, 10.672, -16.371], [-4.236, 8.399, -16.38], [-6.893, 8.87, -16.169], [-1.222, 5.668, -16.335], [0.375, 1.621, -14.552], [0.216, 4.029, -14.576], [-2.97, 7.002, -14.431], [-5.424, 7.061, -14.433], [2.833, 3.557, -14.443], [-2.359, 4.39, -14.326], [-3.351, 9.663, -14.286], [-0.071, 6.748, -14.31], [-6.158, 9.844, -13.055], [1.391, 4.977, -12.417], [-1.823, 7.994, -12.347], [-4.143, 5.65, -12.349], [-6.902, 6.936, -11.728], [-2.406, 3.102, -11.041], [2.166, 2.647, -10.79], [-1.945, 5.744, -10.376], [-4.632, 6.68, -9.466], [-4.337, 11.254, -9.442], [-0.139, 2.202, -9.337], [0.192, 6.686, -8.985], [-0.048, 9.026, -7.814], [-4.465, 8.972, -7.937], [0.01, -0.017, -7.845], [0.019, 4.336, -7.765], [-2.234, 8.936, -6.376], [-6.702, 8.936, -6.376], [2.234, 4.468, -6.376], [-2.234, 4.468, -6.376], [-2.234, 6.702, -4.653], [-6.702, 6.702, -4.653], [2.234, 2.234, -4.653], [2.234, 6.702, -4.653], [0.0, 6.702, -2.929], [-4.468, 6.702, -2.929], [-4.468, 11.169, -2.929], [0.0, 2.234, -2.929], [0.0, 8.936, -1.464], [-4.468, 8.936, -1.464], [0.0, 0.0, -1.464], [0.0, 4.468, -1.464], [-2.234, 8.936, 0.0], [-6.702, 8.936, 0.0], [2.234, 4.468, 0.0], [-2.234, 4.468, 0.0], [-2.234, 6.702, 1.724], [-6.702, 6.702, 1.724], [2.234, 2.234, 1.724], [2.234, 6.702, 1.724], [0.0, 6.702, 3.447], [-4.468, 6.702, 3.447], [-4.468, 11.169, 3.447], [0.0, 2.234, 3.447], [0.0, 8.936, 4.912], [-4.468, 8.936, 4.912], [0.0, 0.0, 4.912], [0.0, 4.468, 4.912], [-2.234, 8.936, 6.376], [-6.702, 8.936, 6.376], [2.234, 4.468, 6.376], [-2.234, 4.468, 6.376], [-2.188, 6.688, 8.101], [-6.662, 6.68, 8.133], [2.197, 2.218, 8.083], [2.203, 6.688, 8.137], [0.007, 2.619, 9.727], [-4.417, 6.952, 9.738], [-0.051, 6.581, 10.022], [-4.523, 11.157, 9.99], [-4.161, 4.578, 10.578], [-0.108, 0.238, 10.549], [-4.47, 10.5, 12.669], [-0.273, 5.758, 12.836], [-2.844, 4.612, 12.832], [-6.259, 7.094, 12.831], [-0.623, 0.996, 13.055], [-4.988, 8.763, 14.224], [-4.733, 5.738, 14.747], [-7.723, 8.611, 14.775], [-2.204, 2.574, 14.741], [-3.2, 10.482, 14.826], [-2.59, 7.959, 14.725], [0.564, 4.624, 14.942], [-5.806, 10.912, 14.989], [0.538, 2.222, 15.107], [2.981, 4.417, 15.193], [-0.915, 3.632, 16.823], [-4.443, 11.898, 16.861], [-1.448, 9.061, 16.853], [-1.168, 6.284, 16.685], [-6.883, 9.604, 17.023], [1.466, 5.926, 16.976], [-6.452, 7.014, 16.913], [-4.257, 9.235, 16.86], [-3.93, 6.534, 17.056], [-0.47, 1.078, 17.026], [-3.445, 4.046, 16.995], [1.751, 3.288, 17.09], [-3.081, 10.332, 18.936], [2.908, 4.543, 19.068], [-0.19, 7.264, 18.867], [-2.209, 5.319, 18.824], [-5.309, 8.095, 18.937], [0.585, 2.093, 19.076], [-2.672, 7.793, 18.889], [-5.658, 10.731, 18.971], [0.25, 4.79, 18.979], [-7.933, 8.463, 19.056], [-1.976, 2.651, 19.04], [-4.917, 5.479, 19.038], [-6.754, 9.685, 21.031], [-0.825, 3.694, 21.114], [-3.783, 6.67, 21.051], [-1.625, 8.833, 21.041], [-4.666, 11.758, 21.044], [1.365, 5.909, 21.063], [-6.42, 6.999, 21.023], [-0.501, 1.077, 21.102], [-3.445, 4.048, 21.077], [1.736, 3.315, 21.055], [-1.218, 6.269, 21.056], [-4.2, 9.22, 21.014], [2.832, 4.412, 23.147], [-0.212, 7.314, 23.231], [-3.069, 10.366, 23.037], [-5.36, 8.124, 23.071], [0.604, 2.171, 23.129], [-2.194, 5.268, 23.279], [-5.689, 10.766, 23.115], [0.278, 4.805, 23.189], [-2.705, 7.77, 23.133], [-2.012, 2.572, 23.119], [-4.887, 5.528, 23.071], [-7.964, 8.479, 23.031]]}}], "notes_on_the_results": {"notes": ["in cells 1, 2 and 3 the two interfaces together are rich in the semiconductor's anions, as the search could choose among a face's endings and add atoms; a real contact with fewer to draw on could have another barrier", "at electron barriers under 0.16 eV the Fermi level is inside r²SCAN's own conduction band, whose electrons may hold the barrier up", "in all of its cells the two crystals have mixed, so the interface isn't abrupt: the barrier there is that of the mixed layer found, and not of the contact's own crystal and face, and the interface energy includes the heat of that reaction, as far as this thin cell and short search let it go", "the search could add or remove atoms at the chemical potentials given, as if from a reservoir, and the interface energy includes what that gained; had the two crystals been their only source, with pure elements left over or the alloy's proportions shifted, the same cells would give 1.17 J/m², or less if those elements reacted in turn", "along (001) this ordered alloy is a stack of pure planes, and the search tried only three of each face's four endings, so which parent compound's layer meets the contact, and a surplus of up to a plane, may come from that limit or from only a slight preference"]}, "run_times": ["structure search with the learned potential PET-MAD, 3 runs (72 to 157 atoms): 386 to 967 s each on 16 vCPUs (AMD EPYC, Intel Xeon).", "r²SCAN relaxation in our DFT code, 3 runs (72 to 157 atoms): 219 to 290 s each on 16 vCPUs (AMD EPYC, Intel Xeon).", "r²SCAN single point in our DFT code (72 atoms): 343 s on 16 vCPUs (AMD EPYC).", "r²SCAN single point in our DFT code (157 atoms): 240 s on 60 vCPUs (AMD EPYC).", "r²SCAN single point in our DFT code (145 atoms): 285 s on 16 vCPUs (AMD EPYC)."]}